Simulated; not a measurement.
{"material": "amorphous Hf₂Si₂O₅N₂", "defect": "interstitial Ag", "method": "These results are calculated by density functional theory, in the hybrid HSE06 unless a key names another functional. The film is modelled by 6 periodic cells, with no surface, which were chosen from 12 for a low energy, a wide gap and few dangling bonds. First the learned potential PET-MAD-S 1.6 quenched them from the melt at about 70 K/ps, with springs to keep hot anions from pairing. r²SCAN then aged each by keeping whichever of over 100 local disturbances lowered it, and r²SCAN+rVV10 relaxed it to zero stress. Plain r²SCAN then relaxed its atoms once more. Each site is a random hollow of a cell. The film only relaxes about the defect, and isn't melted or annealed with it, so an impurity that was there during growth may be bonded otherwise. The search can move the defect by a bond or more, and to another place at each charge. Our plane-wave PAW DFT code relaxed each charge at fixed volume and spin, first in r²SCAN (500 eV) from distorted starts and from the neighbouring charges' structures, and then in HSE06 (450 eV) from the best of those, and at some sites also from the bond that two holes make in the cell with nothing added, at Γ. Spin–orbit coupling and zero-point motion are left out. Charged cells have Kumagai and Oba's correction, and vertical levels that of Gake et al., both in our own code, with the film's dielectric constants from perturbation theory in r²SCAN, at Γ in one to three of its cells. A carrier that is trapped away from the defect gets a point charge of its own, even in a neutral cell. Where such a neutral has one pair and no spin, the defect's point charge is shifted by the dipole of the ions' moves. With a distant carrier the correction is rough, and can be off by more than the error stated below.", "known_error": "In our tests, mostly on vacancies, H and main-group guests in oxides and nitrides, a site's thermodynamic level in HSE06 moved by 0.05 eV in VASP at the same structures (root mean square), by 0.2 in a cell four times as large, and by 0.2 with 60% more starts, which moved a mean of six sites by 0.1. Most hardly moved, and a few by 1 eV or more. Those starts moved HSE06's vertical levels by 0.4 eV, and formation energies in both HSE06 and r²SCAN by 0.2, apart from two sites in Si₃N₄. Where we compared them, HSE06's gaps of such cells lay from about 1.5 eV under measured ones (SiO₂ and AlN) to about 1 over (Nb₂O₅), so whether a level near an edge is in a real film's gap isn't settled.", "check_against_measurements": "We found no measured level of an identified defect in an amorphous nitride. In HSE06, eleven vertical levels in amorphous oxides were 0.9 eV from measured absorption, photoemission and detrapping energies (root mean square), which misses our bar of 0.6, though an absorption also has the attraction that these leave out. The error in a change was 1.2 eV, against 2.1 for predicting none. HSE06's thermodynamic levels in two silicate glasses failed against redox potentials in melts: under 80% of pairs were in order, and changes were worse than predicting none. A melt compensates each charge and these cells don't, and the errors follow the defect's charge, by about 1 eV for each unit.", "definitions": "A level is the Fermi level at which two relaxed charges are equal in energy, whatever barrier lies between them. A vertical level keeps the atoms of its first charge, and has no attraction between electron and hole. Each method's edges are its own highest filled and lowest empty levels of the same cell with nothing added. They can be tail states, and they and the film's own traps can lie on the miscoordinated atoms that a fast quench leaves. U is the level at which a charge gains an electron less that at which it loses one. It is given only at sites where every carrier is on or beside the defect, and the spin on the Ag changes in both steps with no bond between anions made or broken, so its mean needn't be the difference of the mean levels. A carrier counts as spread if under about half of it lies in a sphere of 15 atoms' volume. So small a cell can't hold a shallow, hydrogen-like state. A state with no unpaired electron is spin-restricted. Some vertical levels' final states were also tried with two unpaired electrons, of parallel or opposed spins, and the lowest that is on or beside the defect counts. Each method has its own state of each charge, which is the lowest that it found before any correction, except that one with a spread carrier has to be 0.7 eV lower to count, and one with a carrier trapped elsewhere 0.5 eV. Charges that weren't tried can be lower, as the film itself can trap further carriers. A bond is any contact within 0.45 Å of the covalent radii's sum that no third atom bridges at over 80°. But two cations, or two anions, that have two N or O neighbours in common count as bonded only if they share a filled orbital near the gap. Formation energies have the Fermi level at the method's own valence edge, and exchange atoms with fcc Ag. They leave out what the glass itself gained, where undoing the defect shows a gain. If the Ag held all the change, its formal valence would be the charge. An atom's spin or share is that in its Voronoi cell. Where a state lists contacts between the film's cations, two that have an N or O neighbour in common appear only if they share a filled orbital near the gap. A real bond can be missing from that list.", "charges_tried": ["+3", "+2", "+1", "0", "−1"], "site": "6 of 6", "place_angstrom": [8.42, 6.86, 7.35], "the_host_cells_atoms_by_number_of_bonds_in_r2scan": {"Hf": {"5": 5, "6": 11, "7": 4}, "N": {"3": 12, "4": 8}, "O": {"2": 18, "3": 31, "4": 1}, "Si": {"4": 18, "5": 2}}, "structure_before_relaxing_made_from_the_r2scan_host": {"lattice_angstrom": [[11.024, -0.077, -0.093], [-0.079, 11.324, 0.432], [-0.09, 0.417, 10.899]], "positions_angstrom": {"Hf1": [6.09, 1.53, 8.98], "Hf2": [8.43, 10.49, 3.09], "Hf3": [1.58, 3.59, 2.9], "Hf4": [5.06, 10.51, 1.46], "Hf5": [4.3, 9.34, 9.01], "Hf6": [10.62, 0.95, 1.78], "Hf7": [9.83, 2.17, 5.11], "Hf8": [8.04, 10.81, 10.85], "Hf9": [10.64, 4.67, 10.72], "Hf10": [9.04, 4.27, 2.69], "Hf11": [8.97, 3.08, 8.25], "Hf12": [4.2, 6.08, 1.06], "Hf13": [1.22, 7.35, 8.74], "Hf14": [5.39, 2.86, 1.69], "Hf15": [4.66, 0.62, 5.71], "Hf16": [7.58, 7.58, 1.77], "Hf17": [5.88, 6.02, 4.32], "Hf18": [6.83, 9.03, 6.54], "Hf19": [0.62, 0.16, 7.28], "Hf20": [3.32, 4.26, 9.53], "N21": [4.47, 4.18, 0.36], "N22": [9.35, 8.42, 0.52], "N23": [6.38, 4.64, 5.89], "N24": [2.34, 3.89, 4.8], "N25": [6.11, 8.58, 8.34], "N26": [2.77, 8.55, 7.94], "N27": [10.35, 4.59, 8.78], "N28": [3.22, 1.87, 6.71], "N29": [10.28, 10.21, 2.36], "N30": [0.1, 7.03, 10.56], "N31": [4.55, 11.36, 8.29], "N32": [3.53, 11.46, 4.35], "N33": [8.59, 0.63, 0.89], "N34": [2.95, 11.33, 1.57], "N35": [6.99, 7.4, 5.27], "N36": [7.08, 9.57, 1.71], "N37": [0.62, 6.29, 7.1], "N38": [1.99, 0.59, 9.16], "N39": [8.11, 6.02, 3.23], "N40": [8.09, 1.12, 8.86], "O41": [8.86, 3.36, 10.31], "O42": [8.59, 8.53, 3.56], "O43": [5.82, 3.94, 3.45], "O44": [9.76, 11.42, 6.86], "O45": [5.31, 10.02, 5.45], "O46": [4.89, 7.45, 10.23], "O47": [0.99, 9.53, 0.45], "O48": [0.25, 1.16, 10.98], "O49": [2.34, 5.95, 9.48], "O50": [0.98, 5.07, 1.56], "O51": [7.14, -0.26, 6.49], "O52": [7.63, 3.17, 1.69], "O53": [4.08, 6.22, 5.09], "O54": [8.42, 1.95, 6.56], "O55": [4.57, 9.25, 2.95], "O56": [1.57, 3.82, 7.44], "O57": [10.68, 3.61, 3.78], "O58": [8.69, 10.21, 8.87], "O59": [9.91, 6.76, 5.06], "O60": [10.83, 1.75, 8.39], "O61": [9.41, 0.84, 3.57], "O62": [9.27, 7.57, 8.9], "O63": [6.63, 5.94, 8.47], "O64": [1.45, 6.4, 4.51], "O65": [0.75, 8.58, 5.9], "O66": [3.11, 8.83, 5.13], "O67": [4.48, 4.62, 7.97], "O68": [5.93, 1.95, 5.16], "O69": [1.47, 3.31, 10.19], "O70": [11.08, 9.4, 8.26], "O71": [7.42, 7.37, 10.6], "O72": [0.76, 1.85, 5.85], "O73": [6.83, 3.38, 8.17], "O74": [10.47, 2.99, 1.45], "O75": [3.44, 2.48, 2.37], "O76": [6.36, 2.54, 10.73], "O77": [8.83, 8.86, 6.69], "O78": [1.34, 1.47, 2.88], "O79": [6.04, 11.15, 10.55], "O80": [9.16, 5.91, 11.56], "O81": [8.17, 3.26, 4.29], "O82": [3.55, 10.05, 10.79], "O83": [10.08, 3.82, 6.45], "O84": [5.72, 6.71, 2.21], "O85": [4.07, 2.23, 9.29], "O86": [0.35, 7.68, 2.18], "O87": [5.6, 0.86, 1.91], "O88": [3.16, 5.25, 2.84], "O89": [2.58, 7.16, 0.89], "O90": [2.0, 10.73, 6.64], "Si91": [8.4, 0.37, 7.3], "Si92": [9.38, 7.33, 10.55], "Si93": [3.4, 1.16, 8.24], "Si94": [4.08, 9.84, 4.34], "Si95": [0.16, 4.71, 7.44], "Si96": [0.42, 7.02, 5.6], "Si97": [2.19, 9.13, 6.43], "Si98": [6.04, 4.7, 7.55], "Si99": [2.03, 2.91, 6.14], "Si100": [2.28, 10.51, 0.27], "Si101": [2.82, 5.51, 4.44], "Si102": [0.88, 1.87, 9.71], "Si103": [1.08, 6.67, 1.13], "Si104": [9.5, 8.98, 8.13], "Si105": [6.31, 7.25, 9.37], "Si106": [10.78, 8.97, 1.37], "Si107": [2.92, 0.9, 2.57], "Si108": [7.98, 2.14, 0.44], "Si109": [8.48, 7.16, 4.46], "Si110": [6.6, 3.36, 4.82], "Ag111": [8.42, 6.86, 7.35]}}, "gap_in_hse06_ev": 4.27, "gap_in_r2scan_ev": 3.34, "levels": [{"charges": "+3/+2", "above_valence_edge_in_hse06_ev": 0.92, "below_conduction_edge_in_hse06_ev": 3.35, "above_valence_edge_in_r2scan_ev": 0.07, "notes_on_hse06": ["Here a carrier lies mainly on the film's atoms beyond the defect's first neighbours at charge +3, in a trap that the film has anyway or that the defect made."]}, {"charges": "+2/+1", "above_valence_edge_in_hse06_ev": 0.36, "below_conduction_edge_in_hse06_ev": 3.92, "above_valence_edge_in_r2scan_ev": -0.08, "notes_on_hse06": ["Here the spin changes on the atoms beside the Ag, and hardly on the Ag itself."]}, {"charges": "+1/0", "above_valence_edge_in_hse06_ev": 3.87, "below_conduction_edge_in_hse06_ev": 0.41, "above_valence_edge_in_r2scan_ev": 3.14}, {"charges": "0/−1", "above_valence_edge_in_hse06_ev": 4.14, "below_conduction_edge_in_hse06_ev": 0.13, "above_valence_edge_in_r2scan_ev": 3.4}, {"charges": "+3/+1", "above_valence_edge_in_hse06_ev": 0.64, "below_conduction_edge_in_hse06_ev": 3.63, "above_valence_edge_in_r2scan_ev": -0.01, "notes_on_hse06": ["Here a carrier lies mainly on the film's atoms beyond the defect's first neighbours at charge +3, in a trap that the film has anyway or that the defect made."]}], "vertical_levels": [{"from_charge": "+2", "to_charge": "+3", "above_valence_edge_in_hse06_ev": -0.97, "below_conduction_edge_in_hse06_ev": 5.25, "notes_on_hse06": ["Here it lies within the valence band."]}, {"from_charge": "+2", "to_charge": "+1", "above_valence_edge_in_hse06_ev": 1.56, "below_conduction_edge_in_hse06_ev": 2.71}, {"from_charge": "+1", "to_charge": "+2", "above_valence_edge_in_hse06_ev": -0.46, "below_conduction_edge_in_hse06_ev": 4.73, "notes_on_hse06": ["Here it lies within the valence band."]}, {"from_charge": "0", "to_charge": "+1", "above_valence_edge_in_hse06_ev": 2.85, "below_conduction_edge_in_hse06_ev": 1.42}, {"from_charge": "−1", "to_charge": "0", "above_valence_edge_in_hse06_ev": 2.95, "below_conduction_edge_in_hse06_ev": 1.32}], "u_by_charge_in_hse06_ev": {"0": 0.28}, "states_in_hse06": [{"charge": "+3", "unpaired_electrons": 0, "carriers": "some trapped elsewhere in the film", "lowest_of_the_charges_tried_at_fermi_levels": "below 0.64 eV", "formation_energy_in_r2scan_ev": -0.57, "correction_included_in_hse06_ev": 1.92, "bonds_of_the_added_Ag": "O at 2.34, O at 2.45, N at 2.45 Å", "new_bonds_between_anions": ["N23–N35 at 1.53 Å"], "trapped_pairs": [{"what": "two holes, in a new bond", "mainly_on": [{"atom": "N23", "from_the_added_atom_angstrom": 2.9, "bonds": "N at 1.53, Si at 1.80, Si at 1.82, Hf at 2.35 Å"}, {"atom": "N35", "from_the_added_atom_angstrom": 2.7, "bonds": "N at 1.53, Si at 1.78, Hf at 2.19, Hf at 2.75 Å"}]}], "other_minima": [{"uncorrected_energy_over_this_in_hse06_ev": 0.86, "unpaired_electrons": 2}, {"uncorrected_energy_over_this_in_hse06_ev": 1.22, "unpaired_electrons": 0, "carriers": "on or beside the defect"}, {"uncorrected_energy_over_this_in_hse06_ev": 3.32, "unpaired_electrons": 2}], "unpaired_electrons_tried_in_either_method": [0, 2], "starts": {"HSE06": 6, "r²SCAN": 16}, "largest_force_ev_per_angstrom": 0.011, "relaxed_positions_of_atoms_that_moved_over_0.15_angstrom": {"Hf2": [8.32, 10.4, 3.23], "Hf3": [1.47, 3.47, 2.86], "Hf12": [4.18, 6.11, 0.87], "Hf15": [4.69, 0.78, 5.7], "Hf16": [7.51, 7.53, 1.58], "Hf17": [5.37, 5.98, 4.02], "N23": [6.52, 5.06, 5.85], "N29": [10.14, 10.07, 2.52], "N30": [0.25, 6.99, 10.58], "N35": [6.92, 6.49, 5.47], "N39": [8.24, 6.19, 3.02], "O42": [7.89, 8.61, 4.37], "O44": [9.79, 11.27, 6.92], "O46": [4.76, 7.52, 10.08], "O50": [1.14, 5.04, 1.58], "O53": [3.93, 6.1, 5.34], "O55": [4.7, 9.31, 3.02], "O62": [9.28, 7.57, 9.06], "O68": [5.91, 2.32, 5.43], "O71": [7.21, 7.38, 10.6], "O73": [6.88, 3.44, 8.03], "O77": [8.79, 8.65, 6.86], "O81": [8.19, 3.43, 4.3], "O88": [3.45, 5.47, 2.99], "Si92": [9.61, 7.31, 10.64], "Si109": [8.33, 6.99, 4.5], "Si110": [6.67, 3.59, 4.82], "Ag111": [8.79, 5.99, 7.41]}}, {"charge": "+2", "unpaired_electrons": 1, "carriers": "on or beside the defect", "formation_energy_in_r2scan_ev": -0.51, "correction_included_in_hse06_ev": 1.08, "bonds_of_the_added_Ag": "O at 2.46, O at 2.49, N at 2.56 Å", "atoms_with_most_spin": [{"atom": "N35", "spin": 0.62, "from_the_added_atom_angstrom": 2.6, "bonds": "Si at 1.75, Hf at 2.12, Hf at 2.23, Ag at 2.56 Å"}, {"atom": "N23", "spin": 0.2, "from_the_added_atom_angstrom": 2.8, "bonds": "Si at 1.71, Si at 1.73, Hf at 2.21 Å"}], "unpaired_electrons_tried_in_either_method": [1], "starts": {"HSE06": 1, "r²SCAN": 14}, "largest_force_ev_per_angstrom": 0.02, "relaxed_positions_of_atoms_that_moved_over_0.15_angstrom": {"Hf16": [7.48, 7.54, 1.58], "Hf17": [5.83, 5.96, 4.19], "N29": [10.13, 10.16, 2.4], "N35": [7.07, 7.13, 5.44], "N39": [8.17, 6.23, 3.12], "O42": [8.24, 8.84, 4.17], "O71": [7.25, 7.33, 10.59], "O77": [8.84, 8.73, 6.82], "Si92": [9.52, 7.31, 10.6], "Ag111": [8.61, 6.0, 7.15]}}, {"charge": "+1", "unpaired_electrons": 0, "carriers": "on or beside the defect", "lowest_of_the_charges_tried_at_fermi_levels": "above 0.64 eV and below 3.87 eV", "formation_energy_in_r2scan_ev": -0.58, "correction_included_in_hse06_ev": 0.42, "bonds_of_the_added_Ag": "O at 2.48, O at 2.51 Å", "unpaired_electrons_tried_in_either_method": [0, 2], "starts": {"HSE06": 1, "r²SCAN": 16}, "largest_force_ev_per_angstrom": 0.035, "relaxed_positions_of_atoms_that_moved_over_0.15_angstrom": {"Ag111": [8.61, 6.0, 7.09]}}, {"charge": "0", "unpaired_electrons": 1, "carriers": "on or beside the defect", "lowest_of_the_charges_tried_at_fermi_levels": "above 3.87 eV and below 4.14 eV", "formation_energy_in_r2scan_ev": 2.55, "bonds_of_the_added_Ag": "Hf at 2.96 Å", "atoms_with_most_spin": [{"atom": "Ag111", "spin": 0.31}, {"atom": "Hf11", "spin": 0.28, "from_the_added_atom_angstrom": 3.0, "bonds": "O at 2.08, O at 2.10, N at 2.14, O at 2.22, O at 2.30, N at 2.30, O at 2.46, Ag at 2.96 Å"}], "other_minima": [{"uncorrected_energy_over_this_in_hse06_ev": -0.45, "unpaired_electrons": 1, "carriers": "some trapped elsewhere in the film"}], "unpaired_electrons_tried_in_either_method": [1], "starts": {"HSE06": 2, "r²SCAN": 14}, "largest_force_ev_per_angstrom": 0.043, "relaxed_positions_of_atoms_that_moved_over_0.15_angstrom": {"O63": [6.43, 5.9, 8.56], "O73": [6.68, 3.32, 8.16], "Ag111": [8.52, 5.9, 7.08]}}, {"charge": "−1", "unpaired_electrons": 0, "carriers": "on or beside the defect", "lowest_of_the_charges_tried_at_fermi_levels": "above 4.14 eV", "formation_energy_in_r2scan_ev": 5.95, "correction_included_in_hse06_ev": -0.16, "bonds_of_the_added_Ag": "Si at 2.58, Hf at 2.83 Å", "other_minima": [{"uncorrected_energy_over_this_in_hse06_ev": -0.31, "unpaired_electrons": 0, "carriers": "some trapped elsewhere in the film"}], "unpaired_electrons_tried_in_either_method": [0], "starts": {"HSE06": 2, "r²SCAN": 17}, "largest_force_ev_per_angstrom": 0.032, "relaxed_positions_of_atoms_that_moved_over_0.15_angstrom": {"Hf11": [8.84, 3.28, 8.17], "N23": [6.15, 4.56, 5.79], "O46": [4.84, 7.61, 10.37], "O63": [6.28, 5.8, 8.88], "O68": [5.97, 1.87, 4.99], "O73": [6.62, 3.23, 8.11], "O83": [10.22, 3.77, 6.4], "Si105": [6.22, 7.26, 9.5], "Ag111": [8.34, 5.86, 7.12]}}]}